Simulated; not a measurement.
{"formula": "B4C", "space_group": "Cm", "property": "sound speeds, the Debye temperature, and rough estimates of the thermal conductivity", "method": {"name": "Christoffel's equation for sound, starting from the crystal as relaxed in RPBE", "program": "dft", "run_in": "RPBE", "by_quantity": ["Debye temperature, longitudinal speed of sound, transverse speed of sound: RPBE, from the elastic constants"], "in_general": "The elastic constants, from strained cells in the ground state's own method, give the speeds and the Debye temperature. Cahill's model gives the conductivity of a glass, and Slack's formula a rough one for the crystal, with no scattering calculated and the anharmonicity guessed from Poisson's ratio. In our test on 51 measured crystals, with r²SCAN's elastic constants, Slack's was typically off by a factor of 2.6, either way. The ground state's own program gives the stresses. Our own scripts fit the elastic constants to them, and apply the published formulas.", "caveats": ["Real boron carbide has mostly B₁₁C icosahedra and C–B–C chains, and is rhombohedral because the C takes different places in different icosahedra. In this ordered monoclinic model it always takes the same."]}, "structure": {"cell": {"a": 8.828, "b": 5.637, "c": 5.088, "beta": 118.87}, "sites": [["B", "2a", 0, 0, 0], ["B", "2a", 0.1854, 0, 0.6567], ["B", "2a", 0.3835, 0, 0.6311], ["B", "2a", 0.6941, 0, 0.8089], ["B", "4b", 0.0249, 0.1625, 0.3239], ["B", "4b", 0.1327, 0.2566, 0.1186], ["B", "4b", 0.251, 0.2543, 0.514], ["B", "4b", 0.3568, 0.161, 0.3042], ["C", "2a", 0.1965, 0, 0.9941], ["C", "2a", 0.5728, 0, 0.9235], ["C", "2a", 0.8176, 0, 0.7007]], "relaxed_in": "RPBE", "starting_structure": "a calculated one from the Materials Project"}, "values": {"longitudinal_sound_speed_of_a_polycrystal_in_km/s": 14.06, "shear_sound_speed_of_a_polycrystal_in_km/s": 8.88, "Debye_mean_of_the_sound_speeds_in_km/s": 9.73, "highest_sound_speed_in_any_direction_in_km/s": 14.95, "lowest_sound_speed_in_any_direction_in_km/s": 7.87, "acoustic_impedance_of_a_polycrystal_in_MRayl": 34.9, "Debye_temperature_from_the_elastic_constants_in_K": 1487, "least_lattice_thermal_conductivity_at_300_K_by_Cahill's_model_in_W/(m_K)": 1.86, "lattice_thermal_conductivity_at_300_K_by_Slack's_formula_in_W/(m_K)": 94.4}, "notes_on_the_results": {"notes": ["Sound, from the elastic constants by the DFT code's RPBE: in a polycrystal 14.06 km/s lengthwise and 8.88 in shear, from a bulk modulus of 230 GPa, a shear modulus of 196 GPa and a density of 2.48 g/cm³. Its acoustic impedance is 34.9 MRayl.", "The three waves' speeds in km/s are 14.03, 8.64 and 8.55 along a; 14.58, 9.52 and 7.91 along b; 13.83, 9.72 and 8.18 along c. Over all directions they range from 7.87 to 14.95.", "Debye temperature: 1487 K, from a mean speed of 9.73 km/s, which is over the single crystal's directions and weights the slowest waves most.", "Cahill's model gives 1.86 W/(m K) at 300 K for the conductivity that its lattice would have as a glass, which is roughly the least that it could have.", "Slack's formula gives 94 W/(m K) at 300 K, for 15 atoms in the primitive cell and a Grüneisen parameter of 1.17, which is only guessed from Poisson's ratio, 0.17. No scattering of phonons was calculated."]}, "run_times": {"this_calculation": ["RPBE relaxation in a fixed cell for the elastic constants, 9 runs (15 atoms, 150 k-points): from 4 s (3 steps) to 34 s (6 steps) on 16 vCPUs, summing to 1.9 min."]}}